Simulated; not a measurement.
{"material": "amorphous SiO₂/largely crystalline HfO₂ with an oxide layer of 75% Ge and 25% Ba", "family": "dipole layers between amorphous silica and largely crystalline hafnia", "design": {"dopant": "Ba", "codopant": "Ge", "share": 75}, "added_cations_1e14_per_cm2": {"Ba": 1.81, "Ge": 5.44}, "method": "Learned potentials made this structure. NEP89 quenched the two films, and PET-MAD relaxed them, and then, with every mass set to 25 u, melted the middle of the stack at 5000 K, held it at 3200 K for 4.5 ps, cooled it to 1400 K in 9 ps and then to 100 K, and relaxed it. r²SCAN at 500 eV (PAW, Γ point, dipole correction) then relaxed it for up to 12 steps, towards 0.12 eV/Å. Atoms tagged 0 stayed where the potentials put them, and those tagged 2 moved as one body. The undoped stacks' and crystalline oxides' values were calculated beforehand in the DFT code, with the same PAW files. A threshold shift is the vacuum step of a blank, which is the same stack with a layer of HfO₂, less this stack's.", "check_against_measurements": "This method missed its check: for six elements, differences between mean shifts were 0.32 V off, where 0.25 was allowed and predicting no change gives 0.44. That supports a large change's direction, and not its size. The other quantities are unchecked. No measured shift was compared for Ba. No measured shift was compared for Ge.", "limits": "There is no silicon channel, gate metal or fixed charge, and the layer was put at the interface by hand. The potentials have no explicit long-range electrostatics. PET-MAD's energies favour large dipoles more than r²SCAN's do, so it probably exaggerates differences between layers. The slab's free faces can set its gap. The melt's height is fixed by an assumed volume for each oxide, which the added thickness mostly repeats.", "note": "This is one small glass. Its step scatters from glass to glass by 0.6 to 1.2 V, depending on the layer, so only the mean of many is a prediction. A state's shares are as the DFT code divides it among the atoms, and another division would give other shares.", "zero_of_the_shifts": "The blank only adds HfO₂ to HfO₂, which should shift nothing, yet its vacuum step lies 0.26 ± 0.05 V from that of the stack with no layer, for an unknown cause. So the zero of these shifts is unsure by about that much, and those from the blank were mostly more negative than the measured ones.", "threshold_shift_of_all_cells_V": {"mean": -0.513, "standard_error": 0.077, "cells": 126, "mean_from_the_stack_with_no_layer": -0.243}, "r2SCAN": {"vacuum_step_hafnia_less_silica_eV": -0.633, "slab_gap_eV": 4.041, "highest_filled_state_shares": {"O": 0.95, "Si": 0.0, "Hf": 0.03, "Ge": 0.02, "Ba": 0.0}, "lowest_empty_state_shares": {"O": 0.58, "Si": 0.03, "Hf": 0.16, "Ge": 0.21, "Ba": 0.02}, "threshold_shift_V": -1.208, "largest_force_left_eV_per_angstrom": 0.107, "dopants": {"Ba": {"effective_coordination_number": 5.9, "oxygen_bond_angstrom": 2.812, "share_of_its_oxygens_on_Si": 0.23, "share_of_its_oxygens_on_Hf": 0.69}, "Ge": {"effective_coordination_number": 4.14, "oxygen_bond_angstrom": 1.777, "share_of_its_oxygens_on_Si": 0.32, "share_of_its_oxygens_on_Hf": 0.64}}, "Si_O_Si_bridges": 44, "oxygens_on_one_Si": 8, "O_O_bonds": 0}, "structure_from_the_learned_potentials": {"cell_angstrom": [10.5, 10.5, 29.0], "elements": "O Si O Si O O Si Si O Si O Si O O O O Si O O O O Si Si O O O Si O O O O O Si O O O O Si O O O O Si O O Si Si Si O O O Si O O Si O O O O O O Si Si O O O O O Si Si Si Si O Hf O O Hf O O O Hf Hf O O O Hf O Hf O Hf O O Hf O O O O Hf O O O O O Hf Hf O O Hf Hf O O Hf Hf O Hf O O Hf O O O O O O O O Hf O Hf O Hf O O O O O O Hf O O O Hf Hf Hf O O O Ge Ba O Ge O O O O Ge Ge Ge O O O Ba O Ge O O", "tags": "0011100001111100010101111001100101010111011010111111001101100000000000111122222221121211112122221211111121212222222221211112222111221212111121111111111111111111111111", "positions_angstrom": [[10.264, 2.8, 5.287], [2.263, 7.018, 6.832], [4.413, 6.029, 12.259], [8.882, 0.313, 11.219], [3.592, 7.975, 10.824], [3.798, 2.827, 8.077], [10.419, 5.594, 7.327], [8.931, 3.667, 5.796], [3.517, 6.931, 5.829], [3.952, 7.612, 12.366], [5.812, 1.992, 9.52], [4.38, 2.74, 9.547], [7.771, 4.202, 11.395], [5.487, 10.241, 10.796], [2.628, 7.058, 8.412], [5.298, 7.05, 7.653], [6.586, 6.3, 8.245], [8.675, 9.659, 12.372], [7.691, 7.498, 8.31], [8.929, 6.407, 10.408], [1.378, 5.684, 6.649], [1.506, 0.944, 14.082], [5.245, 10.365, 12.381], [9.336, 2.714, 9.907], [10.448, 0.211, 10.705], [4.754, 1.205, 6.135], [3.985, 2.627, 6.472], [7.813, 0.339, 9.966], [1.727, 1.535, 12.587], [5.816, 10.239, 8.106], [1.142, 0.468, 5.918], [2.827, 7.505, 13.542], [9.658, 3.0, 8.357], [4.225, 1.099, 12.69], [2.437, 2.69, 5.924], [3.223, 3.678, 12.386], [10.167, 6.987, 8.104], [7.559, 5.775, 11.046], [4.476, 4.21, 10.214], [6.419, 0.34, 13.394], [7.506, 3.908, 5.01], [1.163, 8.224, 10.321], [6.258, 0.419, 9.537], [3.308, 9.922, 7.228], [10.103, 3.788, 12.49], [5.055, 7.336, 6.065], [0.354, 9.493, 9.707], [9.038, 7.413, 9.154], [6.48, 5.852, 9.81], [8.63, 1.693, 12.058], [9.362, 8.917, 9.519], [3.599, 4.926, 11.375], [1.452, 8.335, 6.324], [1.031, 9.946, 8.324], [2.403, 7.231, 9.999], [3.275, 1.917, 10.419], [5.306, 8.948, 5.842], [2.346, 5.73, 10.684], [7.201, 6.616, 12.358], [5.923, 6.235, 5.2], [10.247, 4.506, 8.51], [1.723, 9.815, 6.902], [6.281, 4.722, 5.771], [6.855, 5.044, 7.26], [4.933, 3.802, 5.843], [8.547, 2.899, 7.179], [9.44, 5.187, 6.106], [0.447, 2.175, 7.772], [0.943, 2.064, 6.203], [4.836, 10.209, 6.8], [3.111, 2.072, 12.014], [8.997, 3.152, 11.458], [7.154, 8.415, 14.538], [9.425, 1.554, 16.403], [0.599, 6.291, 23.927], [0.594, 8.733, 23.988], [9.348, 2.345, 23.566], [2.344, 6.34, 21.968], [4.094, 6.29, 23.925], [2.345, 1.093, 21.984], [2.344, 7.586, 23.557], [3.895, 3.842, 18.799], [0.198, 1.81, 14.538], [9.345, 9.065, 22.175], [0.566, 5.298, 20.293], [5.847, 2.345, 23.566], [3.47, 2.943, 16.984], [5.851, 0.655, 19.83], [0.697, 2.676, 17.086], [2.279, 6.806, 19.818], [5.842, 6.344, 21.967], [5.889, 5.81, 14.776], [0.598, 4.928, 22.45], [2.345, 3.811, 22.169], [7.596, 8.733, 23.99], [0.596, 3.49, 23.985], [7.623, 10.292, 20.385], [9.345, 7.589, 23.558], [4.452, 2.162, 19.664], [2.239, 8.329, 18.305], [7.506, 7.47, 19.594], [4.054, 5.185, 20.32], [4.066, 10.272, 20.389], [10.152, 6.397, 16.118], [4.096, 10.18, 22.466], [7.224, 2.211, 19.955], [9.348, 6.341, 21.971], [0.601, 4.076, 18.663], [7.597, 10.181, 22.468], [5.847, 3.816, 22.171], [7.597, 1.048, 23.943], [2.346, 2.343, 23.566], [0.596, 10.18, 22.467], [9.349, 3.811, 22.167], [7.599, 4.927, 22.448], [0.599, 1.046, 23.943], [4.094, 8.731, 23.986], [9.102, 1.132, 19.898], [4.097, 1.045, 23.942], [5.226, 7.062, 17.695], [9.521, 3.014, 19.307], [7.775, 4.991, 20.032], [1.23, 7.508, 15.675], [5.847, 9.069, 22.179], [7.599, 3.49, 23.981], [5.846, 1.097, 21.984], [5.845, 7.587, 23.557], [0.425, 7.871, 19.928], [0.451, 9.378, 18.194], [5.529, 10.296, 18.042], [4.095, 4.927, 22.45], [2.345, 9.066, 22.175], [5.873, 4.41, 18.466], [9.346, 1.092, 21.985], [9.77, 7.897, 17.602], [7.594, 6.293, 23.921], [4.163, 7.684, 19.838], [2.576, 1.086, 19.926], [7.736, 2.553, 17.418], [2.722, 0.486, 18.024], [4.095, 3.488, 23.982], [9.31, 6.692, 19.578], [4.209, 8.735, 17.919], [5.817, 6.422, 19.549], [0.625, 0.19, 20.077], [1.434, 9.835, 13.965], [8.817, 3.223, 15.247], [2.296, 8.599, 14.86], [3.636, 5.542, 15.522], [9.296, 0.286, 18.131], [7.182, 6.688, 14.144], [4.857, 8.861, 12.854], [2.34, 5.363, 18.286], [2.72, 1.368, 15.1], [0.641, 4.819, 15.066], [2.121, 1.61, 16.779], [7.822, 9.866, 13.898], [7.525, 3.586, 18.884], [9.729, 5.404, 17.886], [8.332, 0.31, 15.266], [2.065, 2.955, 19.504], [5.715, 1.482, 15.932], [8.78, 6.326, 14.781], [10.17, 3.598, 14.259], [3.646, 8.905, 15.913], [0.732, 0.206, 16.557]]}, "structure_after_r2SCAN": {"cell_angstrom": [10.5, 10.5, 29.0], "elements": "O Si O Si O O Si Si O Si O Si O O O O Si O O O O Si Si O O O Si O O O O O Si O O O O Si O O O O Si O O Si Si Si O O O Si O O Si O O O O O O Si Si O O O O O Si Si Si Si O Hf O O Hf O O O Hf Hf O O O Hf O Hf O Hf O O Hf O O O O Hf O O O O O Hf Hf O O Hf Hf O O Hf Hf O Hf O O Hf O O O O O O O O Hf O Hf O Hf O O O O O O Hf O O O Hf Hf Hf O O O Ge Ba O Ge O O O O Ge Ge Ge O O O Ba O Ge O O", "tags": "0011100001111100010101111001100101010111011010111111001101100000000000111122222221121211112122221211111121212222222221211112222111221212111121111111111111111111111111", "positions_angstrom": [[10.264, 2.8, 5.287], [2.263, 7.018, 6.832], [4.306, 5.995, 12.236], [8.822, 0.243, 11.189], [3.511, 7.938, 10.809], [3.798, 2.827, 8.077], [10.419, 5.594, 7.327], [8.931, 3.667, 5.796], [3.517, 6.931, 5.829], [3.791, 7.556, 12.362], [5.778, 1.97, 9.562], [4.353, 2.726, 9.555], [7.74, 4.155, 11.358], [5.379, 10.165, 10.746], [2.628, 7.058, 8.412], [5.298, 7.05, 7.653], [6.586, 6.3, 8.245], [8.61, 9.537, 12.277], [7.691, 7.498, 8.31], [8.892, 6.39, 10.401], [1.378, 5.684, 6.649], [1.336, 0.741, 13.874], [5.108, 10.304, 12.325], [9.306, 2.674, 9.881], [10.396, 0.187, 10.692], [4.754, 1.205, 6.135], [3.985, 2.627, 6.472], [7.75, 0.285, 9.949], [1.646, 1.404, 12.434], [5.816, 10.239, 8.106], [1.142, 0.468, 5.918], [2.617, 7.363, 13.466], [9.658, 3.0, 8.357], [4.177, 1.103, 12.647], [2.437, 2.69, 5.924], [3.082, 3.628, 12.345], [10.167, 6.987, 8.104], [7.519, 5.721, 11.006], [4.429, 4.187, 10.234], [6.345, 0.194, 13.281], [7.506, 3.908, 5.01], [1.092, 8.182, 10.294], [6.201, 0.393, 9.55], [3.308, 9.922, 7.228], [10.06, 3.689, 12.448], [5.055, 7.336, 6.065], [0.326, 9.482, 9.692], [9.033, 7.402, 9.156], [6.449, 5.804, 9.775], [8.548, 1.624, 12.017], [9.336, 8.917, 9.479], [3.503, 4.886, 11.365], [1.452, 8.335, 6.324], [1.031, 9.946, 8.324], [2.337, 7.194, 9.986], [3.226, 1.885, 10.367], [5.306, 8.948, 5.842], [2.26, 5.686, 10.644], [7.064, 6.554, 12.283], [5.923, 6.235, 5.2], [10.247, 4.506, 8.51], [1.723, 9.815, 6.902], [6.281, 4.722, 5.771], [6.855, 5.044, 7.26], [4.933, 3.802, 5.843], [8.547, 2.899, 7.179], [9.44, 5.187, 6.106], [0.447, 2.175, 7.772], [0.943, 2.064, 6.203], [4.836, 10.209, 6.8], [3.026, 2.027, 11.958], [8.942, 3.08, 11.427], [6.986, 8.242, 14.435], [9.246, 1.314, 16.273], [0.357, 5.856, 23.708], [0.352, 8.298, 23.77], [9.106, 1.91, 23.347], [2.102, 5.905, 21.749], [3.852, 5.855, 23.706], [2.104, 0.658, 21.765], [2.102, 7.151, 23.338], [3.649, 3.452, 18.618], [0.05, 1.607, 14.361], [9.103, 8.63, 21.956], [0.33, 4.882, 20.098], [5.605, 1.91, 23.347], [3.296, 2.549, 16.817], [5.621, 0.302, 19.635], [0.56, 2.348, 16.871], [2.027, 6.422, 19.637], [5.6, 5.909, 21.748], [5.709, 5.612, 14.669], [0.356, 4.492, 22.231], [2.103, 3.376, 21.95], [7.354, 8.298, 23.771], [0.354, 3.054, 23.766], [7.39, 9.925, 20.164], [9.103, 7.154, 23.34], [4.197, 1.799, 19.532], [1.979, 7.961, 18.148], [7.24, 7.083, 19.466], [3.804, 4.805, 20.118], [3.83, 9.862, 20.138], [9.918, 6.156, 16.002], [3.854, 9.744, 22.247], [6.994, 1.844, 19.718], [9.106, 5.906, 21.752], [0.373, 3.735, 18.433], [7.355, 9.746, 22.25], [5.605, 3.38, 21.952], [7.355, 0.612, 23.724], [2.104, 1.907, 23.348], [0.354, 9.744, 22.248], [9.107, 3.376, 21.948], [7.357, 4.492, 22.229], [0.357, 0.61, 23.724], [3.852, 8.296, 23.768], [8.864, 0.765, 19.694], [3.855, 0.61, 23.723], [4.942, 6.784, 17.529], [9.291, 2.62, 19.009], [7.558, 4.59, 19.832], [0.863, 7.434, 15.55], [5.605, 8.634, 21.96], [7.357, 3.055, 23.762], [5.604, 0.662, 21.765], [5.603, 7.152, 23.338], [0.183, 7.466, 19.773], [0.202, 9.02, 17.994], [5.322, 9.991, 17.841], [3.853, 4.492, 22.231], [2.103, 8.63, 21.956], [5.62, 4.062, 18.274], [9.105, 0.656, 21.766], [9.45, 7.574, 17.493], [7.352, 5.857, 23.702], [3.905, 7.306, 19.696], [2.337, 0.716, 19.729], [7.46, 2.248, 17.174], [2.554, 0.102, 17.839], [3.853, 3.053, 23.764], [9.052, 6.312, 19.436], [3.938, 8.472, 17.839], [5.546, 6.061, 19.358], [0.39, -0.213, 19.848], [1.205, 9.64, 13.719], [8.726, 3.054, 15.181], [2.002, 8.458, 14.752], [3.451, 5.46, 15.508], [9.079, -0.039, 17.92], [6.99, 6.507, 14.059], [4.614, 8.857, 12.866], [2.107, 5.002, 18.077], [2.553, 1.034, 14.918], [0.543, 4.637, 15.023], [1.951, 1.236, 16.595], [7.699, 9.656, 13.772], [7.277, 3.233, 18.656], [9.503, 5.081, 17.72], [8.235, 0.082, 15.12], [1.812, 2.57, 19.286], [5.481, 1.174, 15.767], [8.583, 6.084, 14.645], [10.09, 3.414, 14.203], [3.368, 8.645, 15.818], [0.558, -0.129, 16.378]]}, "run_times": ["melt and quench of 2 cells with the learned potential PET-MAD, 64 runs (166 atoms): 2,185 to 6,612 s each on 4 vCPUs (AMD EPYC, Intel Xeon).", "r²SCAN relaxation, 128 runs (166 atoms): 106 to 1,053 s each on 16 vCPUs (AMD EPYC, Intel Xeon).", "HSE06 single point, 4 runs (166 atoms): 388 to 528 s each on 16 vCPUs (AMD EPYC)."]}